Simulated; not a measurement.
{"film": "Al3Sc", "face": "Al₃Sc(111)", "precursor": "Sc(Me-amd)3", "co_reactants": ["Al(N(CH3)2)3", "H2"], "abbreviations": {"HMe-amd": "N,N'-dimethylacetamidine, C4H10N2", "Me-amd": "N,N'-dimethylacetamidinate, C4H9N2"}, "about": "A calculated cycle of thermal atomic layer deposition (ALD), in growth on one face of the film itself, so it says nothing of nucleation on another material. Its values are calculated, and use a measurement only where they say so. The precursor and the process may never have been tried, and volatility wasn't calculated. * marks an adsorbed species, (g) a gas and (s) a solid. Formulas show which atoms are joined, and no multiple bonds.", "caveat": "In rev-vdW-DF2's tests of this slab with Cl, CO and an adatom, a finer k-mesh than the energies' moved an energy of adsorption by up to 0.03 eV (2.3%), a wider cell (where the site was the same) by 0.04 eV (2.8%), and more held layers by 0.11 eV (7.6%), where the percentages are of those energies' mean size.", "series": ["Thermal ALD on Al₃Sc(111) with Al(N(CH3)2)3 and then H2, in which the metal's precursor changes", "Thermal ALD on Al₃Sc(111) from Sc(Me-amd)3, in which the co-reactant changes", "Thermal ALD from Sc(Me-amd)3 and Al(N(CH3)2)3 and then H2, in which the film or its face changes"], "conditions": "Sc(Me-amd)3 at 10 Pa for 2 s, then Al(N(CH3)2)3 at 100 Pa for 10 s, then H2 at 100 Pa for 10 s, each followed by 5 s in vacuum. Single Al(N(CH3)2)3 units are in equilibrium with larger molecules, which are taken to land as such units with no barrier.", "method": {"slab": "The slab was cut from the crystal at rev-vdW-DF2's lattice (a = 4.094 Å), and is 7.3 Å thick, with its lowest 50% of atoms held and Al and Sc outermost. In rev-vdW-DF2 it had the lowest surface energy of 9 endings of 5 low-index faces that aren't polar, each in its smallest cell, at chemical potentials midway between those of the film's equilibria with its two neighbouring solids.", "dft": "Plane-wave PAW DFT in our DFT code. Each adsorbed fragment and each step was calculated alone on a slab about 11 to 14 Å wide. Learned potentials proposed poses and paths, and rev-vdW-DF2 gave the structures and the adsorbates' harmonic vibrations. r²SCAN+rVV10, optB88-vdW and RPBE are single points on those. optB88-vdW is close kin to rev-vdW-DF2, so their agreement shows little. RPBE has no dispersion, and can leave a molecule unbound on those structures, which acts as a false barrier to its landing, so its kinetics means little for bulky precursors.", "network": "The steps were listed by rule: the loss of each ligand, the scissions of small fragments, chosen transfers of H and of ligands, and the ways to volatile products. A step outside that list may be faster. A metal complex or silane that any of our cycles doses is taken only in the pose in which it lands, even where a step makes it on the face. Some have a form that is lower by 0.2 to about 2 eV, so such a step can be far too slow. A larger ligand breaks down only by the one or two routes that a rough search with the learned potential PET-MAD found easiest, and takes H in one order. That choice matters: for one Ru precursor, adding other cycles' carbon fragments cut the growth 7 to 600 times, and the precursor's own deposition thousands of times. The co-reactant by itself runs on all this cycle's steps, which depend on the precursor's ligands, so its own deposit, and whether growth counts as self-limited, can differ greatly between cycles on one face.", "rates": "Harmonic transition-state theory, on the adsorbates' own modes less a saddle's lowest, with those under 50 cm⁻¹ raised to that, and ideal gases with their full entropy. There's no tunnelling, and equivalent paths count once. Diffusion and a molecule's landing in its adsorbed state are assumed to have no barrier. An atom joins or leaves a solid, with no barrier, as a bare adatom. On a flat face a lone one usually lies well above the solid, so the last ligand may leave more easily at a real step or island. A metal atom can also do so with one of the face's O, as at a kink, and in a further run with one halogen. Either can give etching, which may or may not be real. Where DFT's layers of a compound film's own elements, or of Al or Zn, gather into islands, atoms also pass straight between those and the solids, which can speed etching as well as growth, though a step's values are a lone adatom's. Other atoms first have to leave theirs.", "simulation": "Our own mean-field rate equations, with 15 sites a nm² and nothing fitted to measurements, ran from the clean face for up to 100 cycles. Residues can go on building up for thousands, so even a growth that isn't marked as still changing may later fall, or stop. By-products never return, one with a metal, Si or B but no C or H leaves no faster than its vapour pressure in that functional allows (where it isn't also a reactant, and the calculated solids and 100 Pa of O2 can make it up; RPBE's is often many powers of ten above the others', and can give false etching), and the face keeps its structure. In a cycle, residues stay on top and block the face, and a solid that their chemical potentials favour is only noted. The precursor was also run by itself, on the steps that all its cycles on this face share, and once more with its metal's carbides, nitrides, oxides and phosphides free to grow and one atomic layer of the film within reach. Any carbon of its own can also become graphite, with no barrier, in a third such run, and in no other. In those three its own O, and its N except on a nitride, are crowded as its other fragments are. No other solid has a surface of its own, so the model can miss the growth of an oxide that ends a real window. The cycles ended sooner only where they repeated exactly, or were very slow to integrate. Any others are marked as still changing if their deposit varied by over 5% plus 0.005 atoms a nm² in the last 30, unless they swing. A swing's mean can depend on the time steps. The metal and each calculated compound of the film's two elements can grow, with no barrier to nucleation or to mixing, though a bare metal atom reaches a compound only through its pure solid, and one atomic layer of the earlier film can react in each cycle, or in the whole of a reactant's run by itself. Many windows rest on that depth. Bare foreign adatoms that are under 1e-20 a site name no solid, unless the face also holds islands of them, or bare carbon chains.", "crowding": "A fragment's binding weakens as in DFT's layers of it, or of one with the same two or more atoms other than H, and steeply beyond the densest, which a small cell can make too sharp for a large ligand. Any other, and NH3, is raised by the layer's spreading pressure times its van der Waals footprint, and if it's volatile by at most its binding. Any attraction in DFT's layers is left out, unless single atoms gather into islands. A gas with a calculated vapour pressure counts as volatile above 1e-4 Pa, a sharp switch that can itself start or stop the growth. Only this cycle's own layers lend their curves, so another cycle on this face may crowd the same fragment differently. A molecule that may lie on top of the layer takes almost no room, so one that evaporates slowly can pile up past a layer. A metal complex's saddle is raised as its reactants are, and any other by the mean of its two sides. There are no hydrogen bonds between unlike species, so NH3 and H2O are hindered too much. In 5678 of our rev-vdW-DF2 calculations of a fragment or a saddle in a layer of another, made after this rule was chosen, the mean rise was 0.52 eV, and 0.80 eV by this rule, whose mean error was 0.50 eV (77% of the rises' mean size). 40% of those layers were of O, CO, Cl or F, and 75% on pure metals. A full layer can jam, since a step's products need their whole size in it, which can give a false lack of growth. Growth can be very sensitive to those sizes: making one residue 7% smaller cut one cycle's a hundredfold, and giving fragments that differ only in H their own sizes, in place of one, moved some onsets by over 200 K, in several functionals alike. The model also assumes that H crowds only H, that bare metal atoms crowd only each other, that a co-reactant's own O, N, halogen, Si, B, Al or Zn species crowd only each other (but for O beside a halide or oxide precursor), and that all the rest crowd each other. In DFT's layers those groups do crowd each other. The assumption stands in for a real layer's defects and for reactions on top of it, so the groups' amounts can add up to more than a real face holds. One further run has a single group. Where a layer was calculated in two cells, and its lone fragment binds more strongly in the wider one than in the narrower, that gain is left out, as is any smaller repulsion."}, "checks_against_measurements": ["This model missed our pass mark against published processes (70% of each outcome right, and temperatures within 50 K, better than guessing their median and 75% in order). So did an earlier version, whose cases guided its changes. It ran at its own doses, on flat faces, and is fitted to no case, but wasn't built blind to any. Growth counted, self-limited or not, at any temperature that the paper tried, unless one foreign solid stayed favoured. The figures are rev-vdW-DF2's. Its new cases are too few for a pass. Of 6 processes that grew the metal, it grew it in 3, but all of those are just old cases with one more dose. In 6 that grew an oxide or a nitride, it grew no metal, but nothing else either. For 7 precursors, its temperatures of decomposition were a mean 219 K from the published ones (42% of the absolute temperature; +162 K with its sign), or 120 K (23%; +40 K) if their carbon can become graphite, against 85 K for guessing their median. Many of the published ones are only upper bounds, and one is disputed. On the old cases, which are no test of the changes, it grew the metal in 19 of the 24 that did (RPBE in 4, and rev-vdW-DF2 in 2 if every adsorbate crowds every other), and wrongly in 3 of the 11 that didn't. It was off by 78 K (16%; +58 K) in 18 lowest reported temperatures of growth, against 47 K for guessing, and by 267 K (50%; +255 K) in 8 of decomposition, or 126 K (24%; +37 K) with graphite, against 86 K. Temperatures outside 50 to 650 °C count as those ends, and without graphite 9 of the 15 precursors didn't decompose below 650 °C. Most of the processes that grew the metal burn the ligands of Ru, Rh or Ir, and none confirms the model's growth from a chloride, or of a silicide or an aluminide.", "Against the tabulated enthalpies of 26 whole reactions of 12 precursors (halides, carbonyls and RuO₄), for each molecule of precursor, the mean absolute error was 1.57 eV (47% of the mean size) in rev-vdW-DF2, 1.59 (47%) in r²SCAN+rVV10, 1.94 (57%) in optB88-vdW and 1.76 (52%) in RPBE. Every one was too far uphill in every method, so the methods' spread doesn't show this error. VASP repeated three of them in all but RPBE, and was a further 0.05 to 0.36 eV uphill (2% to 13% of the error). In rev-vdW-DF2, 93 differences between them of over 0.3 eV (5.1 on average) were 15% off, and 95% had the right sign. So rev-vdW-DF2 missed our pass mark (0.5 eV and 15%). For 3 that burn two precursors' ligands, the mean absolute error was 5.53 eV (8.9% of the mean size) in rev-vdW-DF2, 4.46 (7.1%) in r²SCAN+rVV10, 5.67 (9.1%) in optB88-vdW and 4.88 (7.8%) in RPBE. So rev-vdW-DF2 missed our pass mark (the same).", "Against 15 barriers of small molecules on Ru, Rh, Ir and NiAl, derived from measurements (three are those of functionals that match molecular beams, one of them RPBE), the mean absolute error was 0.41 eV (46% of the mean size) in rev-vdW-DF2, 0.50 (55%) in r²SCAN+rVV10, 0.35 (39%) in optB88-vdW and 0.16 (18%) in RPBE. On average rev-vdW-DF2 put the 7 from the gas 0.56 eV (77%) too low, the 5 splittings on the surface 0.29 eV (31%) too low and the 3 recombinations 0.28 eV (22%) too high. In rev-vdW-DF2, 29 differences between them of over 0.2 eV (0.87 on average) were 58% off, and 86% had the right sign. So rev-vdW-DF2 missed our pass mark (0.2 eV and 25%, with differences under 50% off and 85% right in sign). RPBE met it. Trends between faces are barely tested. No measured case had a halogen, a precursor or a large ligand, or was on Mo or a silicide.", "Against 9 binding energies of H, O and small molecules on Ru, Rh and Ir, derived from measurements, the mean absolute error was 0.33 eV (29% of the mean size) in rev-vdW-DF2, 0.49 (43%) in r²SCAN+rVV10, 0.33 (29%) in optB88-vdW and 0.29 (25%) in RPBE. In rev-vdW-DF2, all of them were too strong. RPBE's error is mostly that of NH₃ and two alkanes, which it binds too weakly or not at all. In rev-vdW-DF2, 7 differences between them of over 0.2 eV (0.61 on average) were 25% off, and 100% had the right sign. So rev-vdW-DF2 missed our pass mark (0.2 eV and 25%, with differences under 50% off and 85% right in sign). Trends between faces are barely tested. No measured case had a halogen, a precursor or a large ligand, or was on Mo or a compound."], "this_network": {"fragments": 66, "steps": {"with a saddle": 103, "with no saddle on their lowest proposed path": 2}, "layers": 15}, "how_steps_are_given": "Each functional's list is the reaction energy and the barrier (electronic, in eV), and log10 of the rate constant per second at 200, 300 and 400 °C. All are for the bare face, and count from reactants that lie apart, so crowding changes them. A rate is the constant times each reactant's coverage, and a landing's is for one site at its dose's pressure. The bonds and the prefactor are rev-vdW-DF2's, and the prefactor goes with the electronic barrier at 300 °C. The lists of fastest steps rank only scissions, chosen transfers and desorption, and not additions or most other reverse steps, which may be faster.", "cycle": {"simulation": "rev-vdW-DF2's at 300 °C", "outcome": "self-limited growth, off the film's composition, with solid ScN favoured", "its last cycle's balance for each Sc atom, to two figures, without traces but with side reactions, which an endless supply of gas can make huge": "Sc(Me-amd)3(g) → Sc(s) + 0.074 CH3CHNCH3(g) + 2.9 C2H4(g) + 5.9 HCN(g) + 4.4 H2(g)", "route": "One closed route along that cycle's net flows, for one unit of Sc. Others run beside it, so its net reaction needn't be the balance. On balance this route takes up no Al(N(CH3)2)3 and H2.", "net": {"reaction": "Sc(Me-amd)3(g) → Sc(s) + 3 C2H4(g) + 6 HCN(g) + 9/2 H2(g)", "electronic energy, and free energy at 200, 300 and 400 °C with each gas at 1 bar, in eV": {"rev-vdW-DF2": [16.38, 6.06, 4.26, 2.45], "r²SCAN+rVV10": [17.8, 7.48, 5.67, 3.87], "optB88-vdW": [16.06, 5.74, 3.93, 2.13], "RPBE": [13.55, 3.23, 1.43, -0.38]}, "agreement": "The functionals agree on the sign at 300 °C, where they differ by up to 4.24 eV, or 111% of its mean size.", "by_other_methods": {"about": "Enthalpy at 298 K, partly from measurement. The gases and the solid's free atoms are in each method, in Gaussians, with rev-vdW-DF2's vibrations. The atoms condense by their elements' measured enthalpies of sublimation (CRC Handbook, 2000), and a compound forms from its elements in rev-vdW-DF2. It has no spin–orbit coupling, whose lowering of a heavy atom would put deposition further downhill. No rate or simulation uses it. Against the tabulated enthalpies of 12 reductions of gaseous halides and oxides by H₂, the mean absolute error was 0.46 eV (20% of the mean size) in ωB97M-V, 0.55 (23%) in ωB97M(2) and 0.35 (15%) in CCSD(T). So ωB97M-V missed our pass mark (0.5 eV and 15%). On the 26 reactions by which the slabs' methods were checked, the mean absolute error was 0.72 eV (21% of the mean size) in ωB97M-V, 0.85 (25%) in ωB97M(2) and 0.32 (9.4%) in CCSD(T). On the 3 that burn ligands, the mean absolute error was 1.68 eV (2.7% of the mean size) in ωB97M-V, 1.68 (2.7%) in ωB97M(2) and 0.32 (2.1%) in CCSD(T) (on the 1 that gave a value). No scored case had Rh or Ir.", "enthalpy_at_25_°C_eV": {"ωB97M-V": 14.14, "ωB97M(2)": 13.81}}}, "doses": [{"dose": "Sc(Me-amd)3", "sum": "Sc(Me-amd)3(g) → Sc(s) + 6 HCN(g) + 21/2 H2(g) + 3 C2*", "steps": [{"step": "Sc(Me-amd)3(g) → Sc(Me-amd)3*", "rev-vdW-DF2": [-2.61, 0.0, 3.7, 3.6, 3.6], "r²SCAN+rVV10": [-2.73, 0.0, 3.7, 3.6, 3.6], "optB88-vdW": [-2.78, 0.0, 3.7, 3.6, 3.6], "RPBE": [0.24, 0.24, -9.2, -8.5, -8.0]}, {"step": "Sc(Me-amd)3* → Sc(Me-amd)2* + Me-amd*", "rev-vdW-DF2": [-0.33, 0.18, 10.2, 10.6, 10.8], "r²SCAN+rVV10": [-0.36, 0.21, 9.9, 10.3, 10.6], "optB88-vdW": [-0.28, 0.17, 10.3, 10.6, 10.8], "RPBE": [-0.38, 0.14, 10.6, 10.9, 11.1], "bonds_at_the_saddle": "Sc–N 2.79 Å", "log10_prefactor": 12.1}, {"step": "Sc(Me-amd)2* → Sc(CH3NC(CH3)NCH2)(Me-amd)* + H*", "rev-vdW-DF2": [-0.01, 0.93, 5.0, 6.4, 7.4], "r²SCAN+rVV10": [-0.04, 1.0, 4.2, 5.7, 6.8], "optB88-vdW": [0.01, 0.98, 4.3, 5.9, 6.9], "RPBE": [0.13, 1.08, 3.3, 5.0, 6.2], "bonds_at_the_saddle": "C–H 1.79 Å", "log10_prefactor": 14.5}, {"step": "Sc(CH3NC(CH3)NCH2)(Me-amd)* → Sc(Me-amd)* + CH3NC(CH3)NCH2*", "rev-vdW-DF2": [0.49, 0.91, 1.3, 2.9, 4.1], "r²SCAN+rVV10": [0.42, 0.91, 1.2, 2.9, 4.1], "optB88-vdW": [0.55, 0.92, 1.1, 2.8, 4.0], "RPBE": [0.59, 1.4, -3.9, -1.4, 0.4], "bonds_at_the_saddle": "Sc–N 3.19 Å", "log10_prefactor": 10.9}, {"step": "Sc(Me-amd)* → Sc(CH3NC(CH3)NCH2)* + H*", "rev-vdW-DF2": [0.07, 0.98, 3.4, 4.9, 6.0], "r²SCAN+rVV10": [0.07, 1.09, 2.2, 3.9, 5.2], "optB88-vdW": [0.08, 1.01, 3.1, 4.7, 5.8], "RPBE": [0.46, 1.22, 0.9, 2.8, 4.2], "bonds_at_the_saddle": "C–H 1.81 Å", "log10_prefactor": 13.5}, {"step": "Sc(CH3NC(CH3)NCH2)* → Sc* + CH3NC(CH3)NCH2*", "note": "Its lowest proposed path had no saddle. Any further barrier is the height of a pose on that path over the lowest one.", "rev-vdW-DF2": [0.83, 1.09, 0.9, 3.0, 4.4], "r²SCAN+rVV10": [0.89, 1.22, -0.5, 1.8, 3.5], "optB88-vdW": [0.84, 1.09, 0.9, 2.9, 4.4], "RPBE": [1.03, 1.3, -1.4, 1.1, 2.8], "log10_prefactor": 12.5}, {"step": "CH3NC(CH3)NCH2* → CH3CNCH3* + CH2N*", "times": "2", "rev-vdW-DF2": [-0.19, 0.81, 4.0, 5.4, 6.4], "r²SCAN+rVV10": [-0.13, 0.91, 3.0, 4.6, 5.7], "optB88-vdW": [-0.28, 0.73, 4.9, 6.1, 7.0], "RPBE": [-0.06, 1.08, 1.2, 3.1, 4.4], "bonds_at_the_saddle": "N–C 1.89 Å", "log10_prefactor": 12.5}, {"step": "Me-amd* → CH3CNCH3* + CH3N*", "rev-vdW-DF2": [-0.94, 0.32, 9.5, 10.0, 10.4], "r²SCAN+rVV10": [-1.03, 0.29, 9.8, 10.3, 10.7], "optB88-vdW": [-0.98, 0.33, 9.4, 9.9, 10.4], "RPBE": [-1.03, 0.35, 9.2, 9.8, 10.2], "bonds_at_the_saddle": "N–C 1.80 Å", "log10_prefactor": 12.9}, {"step": "CH3CNCH3* → CH3NCCH2* + H*", "times": "3", "rev-vdW-DF2": [0.04, 0.82, 5.3, 6.6, 7.5], "r²SCAN+rVV10": [0.03, 0.89, 4.6, 6.0, 7.0], "optB88-vdW": [0.02, 0.84, 5.1, 6.4, 7.3], "RPBE": [0.21, 1.01, 3.3, 5.0, 6.1], "bonds_at_the_saddle": "C–H 1.57 Å", "log10_prefactor": 13.8}, {"step": "CH3NCCH2* → CH3N* + CH2C*", "times": "3", "rev-vdW-DF2": [-0.52, 1.01, 3.5, 5.2, 6.5], "r²SCAN+rVV10": [-0.58, 1.08, 2.7, 4.6, 5.9], "optB88-vdW": [-0.62, 0.98, 3.8, 5.5, 6.7], "RPBE": [-0.49, 1.11, 2.4, 4.3, 5.7], "bonds_at_the_saddle": "C–N 1.76 Å", "log10_prefactor": 14.1}, {"step": "CH3N* → CH2N* + H*", "times": "4", "rev-vdW-DF2": [0.66, 0.95, 4.4, 5.9, 7.0], "r²SCAN+rVV10": [0.74, 1.02, 3.7, 5.3, 6.4], "optB88-vdW": [0.65, 0.98, 4.1, 5.6, 6.7], "RPBE": [0.72, 1.02, 3.6, 5.3, 6.4], "bonds_at_the_saddle": "C–H 1.79 Å", "log10_prefactor": 14.2}, {"step": "CH2N* → HCN* + H*", "times": "6", "rev-vdW-DF2": [0.25, 1.0, 3.6, 5.1, 6.3], "r²SCAN+rVV10": [0.11, 1.0, 3.5, 5.1, 6.2], "optB88-vdW": [0.2, 1.02, 3.3, 4.9, 6.1], "RPBE": [0.44, 1.08, 2.7, 4.5, 5.7], "bonds_at_the_saddle": "C–H 1.59 Å", "log10_prefactor": 13.9}, {"step": "CH2C* → CHC* + H*", "times": "3", "rev-vdW-DF2": [0.2, 1.01, 3.8, 5.5, 6.6], "r²SCAN+rVV10": [0.03, 1.01, 3.8, 5.4, 6.6], "optB88-vdW": [0.19, 1.06, 3.3, 5.0, 6.2], "RPBE": [0.46, 1.13, 2.6, 4.4, 5.7], "bonds_at_the_saddle": "C–H 1.57 Å", "log10_prefactor": 14.4}, {"step": "CHC* → C2* + H*", "times": "3", "rev-vdW-DF2": [-0.21, 0.88, 5.0, 6.4, 7.5], "r²SCAN+rVV10": [-0.19, 1.01, 3.7, 5.4, 6.5], "optB88-vdW": [-0.26, 0.89, 4.9, 6.4, 7.4], "RPBE": [-0.07, 0.99, 3.9, 5.5, 6.7], "bonds_at_the_saddle": "C–H 1.58 Å", "log10_prefactor": 14.2}, {"step": "HCN* → HCN(g)", "times": "6", "rev-vdW-DF2": [1.74, 1.74, -1.3, 1.8, 4.1], "r²SCAN+rVV10": [1.94, 1.94, -3.4, 0.1, 2.6], "optB88-vdW": [1.8, 1.8, -2.0, 1.3, 3.6], "RPBE": [0.9, 0.9, 7.7, 9.3, 10.4], "log10_prefactor": 17.1}, {"step": "2 H* → H2*", "times": "21/2", "note": "Its top is the highest of several saddles.", "rev-vdW-DF2": [0.59, 1.05, 2.3, 4.3, 5.6], "r²SCAN+rVV10": [0.71, 1.14, 1.3, 3.5, 4.9], "optB88-vdW": [0.6, 1.1, 1.8, 3.8, 5.2], "RPBE": [0.52, 1.03, 2.5, 4.4, 5.8], "bonds_at_the_saddle": "H–H 1.01 Å", "log10_prefactor": 13.5}, {"step": "H2* → H2(g)", "times": "21/2", "rev-vdW-DF2": [0.28, 0.28, 11.8, 12.1, 12.3], "r²SCAN+rVV10": [0.3, 0.3, 11.5, 11.9, 12.2], "optB88-vdW": [0.27, 0.27, 11.9, 12.2, 12.4], "RPBE": [0.09, 0.09, 13.0, 13.1, 13.1], "log10_prefactor": 14.6}, {"step": "Sc* → Sc(s)", "reaction_energy_eV": {"rev-vdW-DF2": -0.43, "r²SCAN+rVV10": -0.4, "optB88-vdW": -0.45, "RPBE": -0.41}}]}, {"dose": "H2", "sum": "6 H2(g) + 3 C2* → 3 C2H4(g)", "steps": [{"step": "H2(g) → H2*", "times": "6", "rev-vdW-DF2": [-0.28, 0.0, 5.8, 5.7, 5.7], "r²SCAN+rVV10": [-0.3, 0.0, 5.8, 5.7, 5.7], "optB88-vdW": [-0.27, 0.0, 5.8, 5.7, 5.7], "RPBE": [-0.09, 0.0, 4.9, 5.0, 5.1]}, {"step": "H2* → 2 H*", "times": "6", "note": "Its top is the highest of several saddles.", "rev-vdW-DF2": [-0.59, 0.46, 8.2, 8.9, 9.3], "r²SCAN+rVV10": [-0.71, 0.43, 8.6, 9.2, 9.6], "optB88-vdW": [-0.6, 0.5, 7.8, 8.5, 9.1], "RPBE": [-0.52, 0.52, 7.7, 8.4, 8.9], "bonds_at_the_saddle": "H–H 1.01 Å", "log10_prefactor": 12.9}, {"step": "C2* + H* → CHC*", "times": "3", "rev-vdW-DF2": [0.21, 1.09, 1.6, 3.6, 5.0], "r²SCAN+rVV10": [0.19, 1.19, 0.6, 2.8, 4.3], "optB88-vdW": [0.26, 1.14, 1.1, 3.2, 4.7], "RPBE": [0.07, 1.06, 1.9, 3.9, 5.3], "bonds_at_the_saddle": "C–H 1.58 Å", "log10_prefactor": 13.2}, {"step": "CHC* + H* → CH2C*", "times": "3", "rev-vdW-DF2": [-0.2, 0.81, 4.9, 6.5, 7.6], "r²SCAN+rVV10": [-0.03, 0.98, 3.1, 5.0, 6.3], "optB88-vdW": [-0.19, 0.87, 4.3, 5.9, 7.1], "RPBE": [-0.46, 0.67, 6.5, 7.8, 8.7], "bonds_at_the_saddle": "C–H 1.57 Å", "log10_prefactor": 13.6}, {"step": "CH2C* + H* → CH3C*", "times": "3", "rev-vdW-DF2": [0.08, 0.71, 5.3, 6.6, 7.6], "r²SCAN+rVV10": [0.12, 0.8, 4.3, 5.8, 6.9], "optB88-vdW": [0.1, 0.75, 4.8, 6.2, 7.2], "RPBE": [0.05, 0.75, 4.9, 6.3, 7.2], "bonds_at_the_saddle": "C–H 1.71 Å", "log10_prefactor": 12.9}, {"step": "CH3C* + H* → CH3CH*", "times": "3", "rev-vdW-DF2": [-0.52, 0.75, 5.8, 7.2, 8.2], "r²SCAN+rVV10": [-0.6, 0.81, 5.1, 6.7, 7.8], "optB88-vdW": [-0.47, 0.8, 5.2, 6.7, 7.8], "RPBE": [-0.62, 0.66, 6.8, 8.0, 8.9], "bonds_at_the_saddle": "C–H 1.71 Å", "log10_prefactor": 13.8}, {"step": "CH3CH* → CH2CH* + H*", "times": "3", "rev-vdW-DF2": [0.54, 1.08, 3.3, 5.0, 6.2], "r²SCAN+rVV10": [0.58, 1.16, 2.4, 4.3, 5.6], "optB88-vdW": [0.53, 1.11, 3.0, 4.7, 6.0], "RPBE": [0.71, 1.17, 2.3, 4.2, 5.6], "bonds_at_the_saddle": "C–H 1.71 Å", "log10_prefactor": 14.5}, {"step": "CH2CH* + H* → C2H4*", "times": "3", "rev-vdW-DF2": [-0.2, 0.81, 4.3, 5.8, 6.9], "r²SCAN+rVV10": [-0.21, 0.88, 3.6, 5.2, 6.4], "optB88-vdW": [-0.18, 0.85, 3.9, 5.5, 6.6], "RPBE": [-0.33, 0.76, 4.8, 6.3, 7.3], "bonds_at_the_saddle": "C–H 1.74 Å", "log10_prefactor": 13.0}, {"step": "C2H4* → C2H4(g)", "times": "3", "rev-vdW-DF2": [0.99, 0.99, 6.5, 8.3, 9.5], "r²SCAN+rVV10": [1.14, 1.14, 4.9, 6.9, 8.3], "optB88-vdW": [0.96, 0.96, 6.8, 8.5, 9.7], "RPBE": [0.26, 0.26, 13.0, 13.1, 13.1], "log10_prefactor": 17.0}]}]}, "competing_reactions": {"fastest_steps_of_each_reactant_and_ligand": {"Sc(Me-amd)3*": [{"step": "Sc(Me-amd)3* → Sc(Me-amd)2* + Me-amd*", "values": "as above"}, {"step": "Sc(Me-amd)3* → Sc(CH3NC(CH3)NCH2)(Me-amd)2* + H*", "rev-vdW-DF2": [-0.12, 0.92, 5.3, 6.7, 7.7], "r²SCAN+rVV10": [-0.19, 1.01, 4.3, 5.9, 7.0], "optB88-vdW": [-0.1, 0.97, 4.8, 6.3, 7.3], "RPBE": [0.09, 1.17, 2.7, 4.5, 5.8], "bonds_at_the_saddle": "C–H 1.72 Å", "log10_prefactor": 14.8}, {"step": "Sc(Me-amd)3* + H* → Sc(Me-amd)2* + HMe-amd*", "note": "Its top is the highest of several saddles.", "rev-vdW-DF2": [0.2, 1.28, 0.1, 2.4, 4.1], "r²SCAN+rVV10": [0.21, 1.37, -0.9, 1.6, 3.4], "optB88-vdW": [0.32, 1.36, -0.7, 1.8, 3.6], "RPBE": [-0.02, 1.25, 0.4, 2.7, 4.3], "bonds_at_the_saddle": "Sc–N 2.49 Å, N–H 1.25 Å", "log10_prefactor": 13.7}, {"step": "Sc(Me-amd)3* → Sc(Me-amd)3(g)", "rev-vdW-DF2": [2.61, 2.61, -4.5, 0.2, 3.4], "r²SCAN+rVV10": [2.73, 2.73, -5.7, -0.8, 2.6], "optB88-vdW": [2.78, 2.78, -6.3, -1.3, 2.1], "RPBE": [-0.24, 0.0, 13.0, 13.1, 13.1], "log10_prefactor": 23.1}], "Al(N(CH3)2)3*": [{"step": "Al(N(CH3)2)3* → Al(N(CH3)2)2* + N(CH3)2*", "rev-vdW-DF2": [0.03, 0.49, 7.8, 8.6, 9.3], "r²SCAN+rVV10": [0.04, 0.51, 7.6, 8.5, 9.1], "optB88-vdW": [0.08, 0.54, 7.2, 8.2, 8.9], "RPBE": [-0.18, 0.57, 7.0, 8.0, 8.7], "bonds_at_the_saddle": "Al–N 2.68 Å", "log10_prefactor": 13.0}, {"step": "Al(N(CH3)2)3* → Al(N(CH3)2)3(g)", "rev-vdW-DF2": [2.03, 2.03, -2.4, 1.2, 3.8], "r²SCAN+rVV10": [2.13, 2.13, -3.4, 0.4, 3.0], "optB88-vdW": [2.14, 2.14, -3.5, 0.3, 3.0], "RPBE": [0.32, 0.32, 13.0, 13.1, 13.1], "log10_prefactor": 19.1}], "H2*": [{"step": "H2* → H2(g)", "values": "as above"}, {"step": "H2* → 2 H*", "values": "as above"}], "Me-amd*": [{"step": "Me-amd* → CH3CNCH3* + CH3N*", "values": "as above"}, {"step": "Me-amd* → CH3NC(CH3)NCH2* + H*", "rev-vdW-DF2": [-0.08, 1.02, 3.5, 5.1, 6.3], "r²SCAN+rVV10": [-0.15, 1.08, 2.8, 4.6, 5.8], "optB88-vdW": [-0.05, 1.05, 3.2, 4.8, 6.0], "RPBE": [-0.25, 1.16, 2.0, 3.9, 5.2], "bonds_at_the_saddle": "C–H 1.93 Å", "log10_prefactor": 14.1}], "N(CH3)2*": [{"step": "N(CH3)2* → CH3NCH2* + H*", "rev-vdW-DF2": [-0.46, 0.77, 6.2, 7.4, 8.2], "r²SCAN+rVV10": [-0.55, 0.83, 5.5, 6.8, 7.7], "optB88-vdW": [-0.45, 0.81, 5.7, 7.0, 7.8], "RPBE": [-0.24, 0.92, 4.6, 6.0, 7.0], "bonds_at_the_saddle": "C–H 1.75 Å", "log10_prefactor": 14.1}]}, "the_precursor_alone": {"about": "One dose and purge of the precursor on the clean face at 400 °C, in rev-vdW-DF2's simulation.", "gases_given_off_less_taken_up_per_nm2": {"H2(g)": 10, "Sc(Me-amd)3(g)": -0.87, "CH3CHNCH3(g)": 0.34, "HCN(g)": 0.072, "CH3NCCH2(g)": 0.07, "C2H2(g)": 0.026, "C2H4(g)": 0.012}, "left_on_each_nm2": {"N*": 4.7, "C2*": 4.2, "C*": 0.7, "Al*": 0.12}, "one_of_its_routes": "2 Al3Sc(s) + Sc(Me-amd)3(g) → 3 ScAl2(s) + 3 CH3CHNCH3(g) + 3 H2(g) + 3/2 C2* + 3 N*", "steps": [{"step": "Sc(Me-amd)3(g) → Sc(Me-amd)3*", "values": "as above"}, {"step": "Sc(Me-amd)3* → Sc(Me-amd)2* + Me-amd*", "values": "as above"}, {"step": "Sc(Me-amd)2* → Sc(CH3NC(CH3)NCH2)(Me-amd)* + H*", "values": "as above"}, {"step": "Sc(CH3NC(CH3)NCH2)(Me-amd)* → Sc(Me-amd)* + CH3NC(CH3)NCH2*", "values": "as above"}, {"step": "Sc(Me-amd)* → Sc(CH3NC(CH3)NCH2)* + H*", "values": "as above"}, {"step": "Sc(CH3NC(CH3)NCH2)* → Sc* + CH3NC(CH3)NCH2*", "values": "as above"}, {"step": "CH3NC(CH3)NCH2* → CH3CNCH3* + CH2N*", "times": "2", "values": "as above"}, {"step": "Me-amd* → CH3CNCH3* + CH3N*", "values": "as above"}, {"step": "CH3N* → CH2N* + H*", "values": "as above"}, {"step": "CH2N* → HCN* + H*", "times": "3", "values": "as above"}, {"step": "HCN* → CH* + N*", "times": "3", "rev-vdW-DF2": [-0.53, 0.59, 7.3, 8.4, 9.1], "r²SCAN+rVV10": [-0.58, 0.62, 7.1, 8.2, 9.0], "optB88-vdW": [-0.65, 0.53, 8.0, 9.0, 9.6], "RPBE": [-0.47, 0.72, 6.0, 7.3, 8.2], "bonds_at_the_saddle": "C–N 2.14 Å", "log10_prefactor": 13.6}, {"step": "2 CH* → C2H2*", "times": "3/2", "rev-vdW-DF2": [-0.45, 0.61, 6.1, 7.3, 8.1], "r²SCAN+rVV10": [-0.24, 0.81, 3.9, 5.5, 6.5], "optB88-vdW": [-0.34, 0.67, 5.4, 6.7, 7.6], "RPBE": [-0.64, 0.54, 6.8, 7.9, 8.6], "bonds_at_the_saddle": "C–C 2.39 Å", "log10_prefactor": 12.6}, {"step": "C2H2* → CHC* + H*", "times": "3/2", "rev-vdW-DF2": [0.38, 1.45, -0.4, 2.0, 3.7], "r²SCAN+rVV10": [0.25, 1.52, -1.2, 1.4, 3.2], "optB88-vdW": [0.35, 1.47, -0.7, 1.8, 3.5], "RPBE": [0.59, 1.52, -1.3, 1.3, 3.1], "bonds_at_the_saddle": "C–H 1.57 Å", "log10_prefactor": 14.7}, {"step": "CHC* → C2* + H*", "times": "3/2", "values": "as above"}, {"step": "CH3CNCH3* + H* → CH3CHNCH3*", "times": "3", "rev-vdW-DF2": [0.04, 0.54, 7.0, 8.1, 8.8], "r²SCAN+rVV10": [0.05, 0.59, 6.5, 7.6, 8.4], "optB88-vdW": [0.05, 0.57, 6.7, 7.8, 8.5], "RPBE": [0.03, 0.56, 6.8, 7.9, 8.6], "bonds_at_the_saddle": "C–H 1.59 Å", "log10_prefactor": 12.8}, {"step": "CH3CHNCH3* → CH3CHNCH3(g)", "times": "3", "rev-vdW-DF2": [1.78, 1.78, -0.1, 3.0, 5.2], "r²SCAN+rVV10": [1.93, 1.93, -1.8, 1.7, 4.1], "optB88-vdW": [1.82, 1.82, -0.6, 2.7, 4.9], "RPBE": [0.61, 0.61, 12.3, 13.1, 13.1], "log10_prefactor": 18.7}, {"step": "2 H* → H2*", "times": "3", "values": "as above"}, {"step": "H2* → H2(g)", "times": "3", "values": "as above"}, {"step": "Sc* → Sc(s)", "values": "as above"}, {"step": "Al3Sc(s) → ScAl2(s) + Al*", "times": "2", "reaction_energy_eV": {"rev-vdW-DF2": 0.48, "r²SCAN+rVV10": 0.39, "optB88-vdW": 0.41, "RPBE": 0.42}}, {"step": "1/2 Sc(s) + Al* → 1/2 ScAl2(s)", "times": "2", "reaction_energy_eV": {"rev-vdW-DF2": -0.8, "r²SCAN+rVV10": -0.86, "optB88-vdW": -0.74, "RPBE": -0.82}}]}, "by_thermodynamics": {"about": "Each reactant's most favourable overall reaction by itself or with the film, whatever its rate, among the calculated solids and this network's gases, by rev-vdW-DF2's free energy at 300 °C.", "Sc(Me-amd)3": {"reaction": "16/3 Al3Sc(s) + Sc(Me-amd)3(g) → 4 Al4C3(s) + 1/3 ScH2(s) + 6 ScN(s) + 79/6 H2(g)", "electronic energy, and free energy at 200, 300 and 400 °C with each gas at 1 bar, in eV": {"rev-vdW-DF2": [-13.8, -22.53, -23.66, -24.84], "r²SCAN+rVV10": [-15.39, -24.12, -25.25, -26.43], "optB88-vdW": [-16.66, -25.39, -26.52, -27.7], "RPBE": [-6.73, -15.46, -16.6, -17.77]}, "agreement": "The functionals agree on the sign at 300 °C, where they differ by up to 9.92 eV, or 43% of its mean size."}, "Al(N(CH3)2)3": {"reaction": "5 Al3Sc(s) + [Al(N(CH3)2)3]2(g) → 4 Al4C3(s) + AlN(s) + 5 ScN(s) + 18 H2(g)", "electronic energy, and free energy at 200, 300 and 400 °C with each gas at 1 bar, in eV": {"rev-vdW-DF2": [-10.71, -23.68, -25.5, -27.38], "r²SCAN+rVV10": [-11.86, -24.83, -26.65, -28.53], "optB88-vdW": [-13.3, -26.26, -28.09, -29.96], "RPBE": [-4.86, -17.83, -19.65, -21.53]}, "agreement": "The functionals agree on the sign at 300 °C, where they differ by up to 8.44 eV, or 34% of its mean size."}, "H2": "none"}, "decomposition_in_the_gas": {"method": "Single points in Gaussian bases in our DFT code, on PBE0-D3(BJ) structures, for the single steps that a search with the learned potential OrbMol-v2 found likeliest. Saddles have transition-state theory's rates, and bonds that break without one a ceiling, from rejoining at every collision. The rates are for 10 Pa of the vapour in 100 Pa of N2, and are forward ones alone, so less is lost where the products rejoin. Surfaces, chains and routes of several steps aren't counted, and can be far faster. Against 5 measured rates of silanes' and aluminium alkyls' eliminations at high pressure, the rates were off by a mean factor of 18.1 in ωB97M-V, 19.8 in PBE0-D3(BJ) and 86.0 in r²SCAN-D4. As free-energy barriers, in ωB97M-V, 8 differences between them of over 0.2 eV (0.68 on average) were 29% off, and 100% had the right sign. So ωB97M-V missed our pass mark (tenfold, with differences under 50% off and 85% right in sign). No transition metal's rate was checked, nor the slowing at low pressure. These rates aren't in the simulation.", "Sc(Me-amd)3": {"fastest_at_400_°C": "Sc(Me-amd)3 → Sc(CH3NC(CH2)NCH3)(Me-amd) + HMe-amd", "log10 of a ceiling on the calculated channels' forward rate per second at 200, 300 and 400 °C": {"ωB97M-V": [-11.9, -6.5, -2.8], "PBE0-D3(BJ)": [-10.9, -5.7, -2.0], "r²SCAN-D4": [-10.8, -5.7, -2.0], "ωB97M(2)": [-12.3, -6.8, -3.0]}}, "Al(N(CH3)2)3": {"fastest_at_400_°C": "Al(N(CH3)2)3 → AlH(N(CH3)2)2 + CH3NCH2", "doubts": ["These are the rates of the route through single Al(N(CH3)2)3 alone, and neither the vapour's rate nor a ceiling on it: at 300 °C it's mostly oligomers, which may decompose far faster by themselves.", "Some of these results are doubtful; see the notes after them."], "log10 of the calculated channels' forward rate per second at 200, 300 and 400 °C": {"ωB97M-V": [-10.5, -5.0, -1.2], "PBE0-D3(BJ)": [-9.6, -4.3, -0.5], "r²SCAN-D4": [-8.3, -3.2, 0.4], "ωB97M(2)": [-10.5, -5.0, -1.2], "CCSD(T)": [-10.8, -5.3, -1.4]}, "notes_on_the_results": {"doubts": ["The splitting of Al2(N(CH3)2)6 isn't counted as decomposition. In ωB97M-V, under 0.1% of the formula units in 10 Pa are single Al(N(CH3)2)3 at 100 °C, and 16.8% at 400 °C. The total lacks their reactions with each other, and the oligomers' own channels."]}}, "H2": {"fastest_at_400_°C": "H2 → 2 H", "log10 of a ceiling on the calculated channels' forward rate per second at 200, 300 and 400 °C": {"ωB97M-V": [-39.8, -31.6, -25.8], "PBE0-D3(BJ)": [-38.0, -30.1, -24.5], "r²SCAN-D4": [-39.4, -31.3, -25.6], "ωB97M(2)": [-39.8, -31.6, -25.8], "CCSD(T)": [-40.2, -31.9, -26.1]}}}}, "simulated_growth": {"about": "Simulated every 25 °C. Growth is the metal's atoms a nm² in the last cycle, and counts from 0.15. It's unlimited, as in chemical vapour deposition, if it's over 30 or if a dose of the precursor by itself still deposits over a quarter as much after 200 to 1,900 s of it, on the shared steps, which lack any traps or routes that this cycle's add. That deposit may then still be changing, by tenfold or more. What one reactant deposits otherwise is named at about that share, and etching is a net loss of the metal. Such rates assume an endless supply of gas. Self-limited growth needn't be saturated, since the cycle may clear the residues that stop a reactant by itself. A window is where growth is self-limited, the metal's share of the deposit is within 9 at.% of the film's, the precursor doesn't go on depositing with its residues, and no foreign solid is named. One is named only if it's favoured at the end of every dose (in unlimited growth, of the precursor's), among the elements and the incomplete set of compounds, nearly all binary, that were calculated. The face also has to hold over one atom a nm² of each of its foreign elements, even if only in whole ligands, so a solid may be favoured within a window too. Of several, the one that gains most for each of its atoms is named, though another may be more stable. Wherever growth passed those tests as self-limited, up to five cycles were also run with the precursor's dose 100 times as long, and likewise with that of any co-reactant with Al or Zn. The precursor's part of a deposit is its metal, and that co-reactant's is all the rest. Unless that part was then under 4.5 atoms a nm², or under 7.5 times the usual growth, whole runs followed with the dose 10 and 100 times as long, and one that swings gives its mean. A rise from one length to the next is steep if each usual dose's length adds over 0.15 atoms a nm², and over a quarter of the usual growth. Growth doesn't count as self-limited where that part passes 45 atoms a nm² (80 for the precursor on a metal, with a co-reactant of Si or B, or with one of Al or Zn where the precursor alone deposits under 0.15) with or after a steep rise, even if it then levels off. Where the hundredfold dose gave under 45, but over 13.5 and over 22.5 times the usual growth, a dose 1,000 times as long was run too, which counts only if its own rise is steep. All those runs start from the clean face, which a longer dose can poison sooner, so a rise can be missed. The amounts are given up to 400 °C, and not for the further runs. All four functionals put every checked deposition from a halide, a carbonyl or RuO4 too far uphill, by about half of its enthalpy's mean size, so a lack of growth, or etching, may be false even where they agree.", "doubt": "As the precursor lands, a ligand already lets go of much of its hold on the metal, so its binding includes that, and its first barriers aren't those of the whole molecule. Whether a search finds such a form is partly chance, and can make similar precursors' binding differ by over 2 eV. The precursor's carbon has no sink in the model's main runs, so any that stays shuts the face, and limits the growth by assumption. A lack of deposition by the precursor alone, or a window's upper end, is therefore no sign that it's stable. In the other limit, if its carbon can also become graphite with no barrier, which may be too easy, the precursor alone first goes on depositing at 625 °C in rev-vdW-DF2. Only bare C atoms and chains become graphite, so any other fragments can jam the face, and delay that by over 100 K. Growth counts as self-limited at 550 to 575 °C in rev-vdW-DF2; 625 °C in optB88-vdW, but may not be saturated, since at up to 100 K less the deposit rises steeply with a longer dose. At 250 °C in r²SCAN+rVV10, where no growth is given, Sc starts to deposit within 200 more cycles, though perhaps not as the pure film. A functional was run so long at one temperature at most, so growth may start late at others too. Near or below the simulated amounts of C* and N*, DFT's layers rebuild the face or react, so their saturation is unsure, and a real face may go on reacting.", "rev-vdW-DF2": {"outcomes": {"50 to 100 °C": "no growth of Al3Sc, with solid ScN favoured", "125 °C": "no growth of Al3Sc, with solid AlN favoured", "150 to 175 °C": "no growth of Al3Sc, with solid ScN favoured", "200 to 500 °C": "self-limited growth, off the film's composition, with solid ScN favoured", "525 °C": "growth, off the film's composition, with solid ScN favoured; the deposit rises steeply with a longer dose of Al(N(CH3)2)3, to several layers", "550 to 575 °C": "self-limited growth, off the film's composition, with solid ScN favoured", "625 to 650 °C": "the cycles deposit an excess of the co-reactant's metal, off the film's composition, with solid AlN favoured; the co-reactant by itself, from the clean face, goes on depositing its own metal"}, "°C": [100, 150, 200, 250, 300, 350, 400], "Sc in a cycle": [0, 0.049, 0.26, 1.1, 1.0, 0.67, 0.41], "Al in a cycle": [0, 0, 0, 0, 0, 0, 0], "Sc from the precursor alone, with no sink for its carbon": [0, 0.0089, 0, 0, 0, 0, 0], "Sc from the precursor alone, if its residues can form solids, and its carbon graphite, with no barrier": [0, 0.027, 0, 0, 0, 0, 0], "still_changing_in_the_last_cycle": "100, 175 to 200 and 550 to 575 °C", "earlier_cycles_that_did_grow_where_the_last_doesn't,_if_ten_or_more": {"175 °C": 32}, "C left in broken ligands by its first dose": [7.1, 6.7, 7.8, 9.0, 9.0, 9.0, 9.0], "at_175_°C_where_the_cycles_give_no_growth": {"left_on_each_nm2": {"N*": 16, "C*": 5.3, "Sc*": 2.2, "C2H2*": 1.2}, "most_limiting_step": "The face is still slowly filling with N, of which the doses remove less than they bring."}}, "r²SCAN+rVV10": {"°C": [100, 150, 200, 250, 300, 350, 400], "Sc in a cycle": [0, 0, 0.068, 0.031, 0.82, 1.5, 1.5], "Al in a cycle": [0, 0, 0, 0, 0, 0, 0], "Sc from the precursor alone, with no sink for its carbon": [0, 0, 0.011, 0, 0, 0, 0], "Sc from the precursor alone, if its residues can form solids, and its carbon graphite, with no barrier": [0, 0, 0.01, 0, 0, 0, 0], "still_changing_in_the_last_cycle": "200 and 250 °C", "earlier_cycles_that_did_grow_where_the_last_doesn't,_if_ten_or_more": {"200 °C": 15, "225 °C": 12, "250 °C": 51}, "C left in broken ligands by its first dose": [7.2, 7.1, 6.7, 8.6, 8.8, 8.7, 8.7], "at_250_°C_where_the_cycles_give_no_growth": {"left_on_each_nm2": {"N*": 16, "Sc*": 8.5, "C*": 5.8, "C2*": 0.82}, "Sc in a cycle, as the mean of the last 20 of 200 more": 0.16, "most_limiting_step": "None was confirmed. Making CH3NC(CH3)NCH2* → CH3CNCH3* + CH2N* ten times faster both ways raises the growth a few cycles later from 0.071 to 0.15, the most of 32 tried that pile up no residue, but that gain fades. Over the last 20 of 200 more cycles the mean growth is 0.23 with that haste, and 0.16 without. No other step was followed so long."}}, "optB88-vdW": {"outcomes": {"50 to 100 °C": "no growth of Al3Sc, with solid ScN favoured", "125 °C": "no growth of Al3Sc, with solid AlN favoured", "150 to 475 °C": "no growth of Al3Sc, with solid ScN favoured", "500 °C": "self-limited growth, off the film's composition, with solid ScN favoured", "525 to 575 °C": "growth, off the film's composition, with solid ScN favoured; the deposit rises steeply with a longer dose of Al(N(CH3)2)3, to several layers", "600 °C": "growth, with solid ScN favoured; the deposit rises steeply with a longer dose of Al(N(CH3)2)3, to several layers", "625 °C": "self-limited growth, with solid ScN favoured", "650 °C": "the cycles deposit an excess of the co-reactant's metal, off the film's composition, with solid AlN favoured"}, "°C": [100, 150, 200, 250, 300, 350, 400], "Sc in a cycle": [0, 0.03, 0.066, 0.057, 0.035, 0.032, 0.043], "Al in a cycle": [0, 0, 0, 0, 0, 0, 0], "Sc from the precursor alone, with no sink for its carbon": [0, 0.0079, 0, 0, 0, 0, 0], "Sc from the precursor alone, if its residues can form solids, and its carbon graphite, with no barrier": [0, 0.019, 0, 0, 0, 0, 0], "still_changing_in_the_last_cycle": "375 to 400 and 450 to 500 °C", "C left in broken ligands by its first dose": [7.0, 6.8, 7.8, 9.2, 9.0, 9.0, 9.0], "at_400_°C_where_the_cycles_give_no_growth": {"left_on_each_nm2": {"N*": 16, "C2*": 5.3, "C*": 2.3}, "most_limiting_step": "C2H2* → C2H2(g), in the dose and purge of H2. Its barrier on the bare face is 2.35 eV. Made ten times faster both ways, it raises the growth a few cycles later from 0.043 to 0.16, the most of 23 tried that pile up no residue. Over the last 20 of 200 more cycles the mean growth is 0.16 with that haste, and 0.043 without."}}, "RPBE": {"outcomes": {"50 to 450 °C": "no growth of Al3Sc", "475 to 650 °C": "no growth of Al3Sc; the co-reactant by itself, from the clean face, goes on depositing its own metal"}, "°C": [100, 150, 200, 250, 300, 350, 400], "Sc in a cycle": [0, 0, 0, 0, 0, 0, 0], "Al in a cycle": [0, 0, 0, 0, 0, 0, 0], "Sc from the precursor alone, with no sink for its carbon": [0, 0, 0, 0, 0, 0, 0], "Sc from the precursor alone, if its residues can form solids, and its carbon graphite, with no barrier": [0, 0, 0, 0, 0, 0, 0], "atoms from Al(N(CH3)2)3 alone, in one dose after a long exposure of the clean face": [0, 0, 0, 0, 0.04, 0.064, 0.097], "still_changing_in_the_last_cycle": "450 to 475 °C", "C left in broken ligands by its first dose": [0, 0, 0, 0, 0, 0, 0], "at_400_°C_where_the_cycles_give_no_growth": {"left_on_each_nm2": {"Al*": 11, "C*": 0.26, "N*": 0.091}}}, "rev-vdW-DF2, if every adsorbate crowds every other": {"50 to 75 °C": "no growth of Al3Sc, with solid AlN favoured", "100 to 300 °C": "no growth of Al3Sc, with solid ScN favoured", "325 to 450 °C": "no growth of Al3Sc, with solid AlN favoured", "475 to 500 °C": "no growth of Al3Sc, with solid AlN favoured; the co-reactant by itself, from the clean face, goes on depositing its own metal", "525 to 650 °C": "the cycles deposit an excess of the co-reactant's metal, with solid AlN favoured; the co-reactant by itself, from the clean face, goes on depositing its own metal"}}, "one_simulated_cycle": {"about": "Cycle 100 of rev-vdW-DF2's simulation at 300 °C, on each nm². Only the largest amounts are given.", "doses": [{"dose": "Sc(Me-amd)3", "gases_given_off_less_taken_up": {"H2(g)": 11, "HCN(g)": 6.1, "Sc(Me-amd)3(g)": -1.0, "CH3CHNCH3(g)": 0.077, "CH3NCCH2(g)": 0.012}, "left_after_its_purge": {"N*": 16, "C2*": 6.1, "Sc*": 5.7, "C*": 1.1}, "change_in_solids": {"Sc(s)": 1.0}}, {"dose": "Al(N(CH3)2)3", "gases_given_off_less_taken_up": {}, "left_after_its_purge": {"N*": 16, "C2*": 6.1, "Sc*": 5.7, "C*": 1.1}, "change_in_solids": {}}, {"dose": "H2", "gases_given_off_less_taken_up": {"H2(g)": -6.1, "C2H4(g)": 3.0, "HCN(g)": 0.1, "CH4(g)": 0.019, "C2H2(g)": 0.013}, "left_after_its_purge": {"N*": 16, "Sc*": 5.7, "C*": 3.4, "C2*": 1.9}, "change_in_solids": {}}]}, "simulated_window_up_to_400_°C": {"rev-vdW-DF2": "none", "r²SCAN+rVV10": "none", "optB88-vdW": "none", "RPBE": "none", "agreement": "No functional has one.", "rev-vdW-DF2, if every adsorbate crowds every other": "none", "self-limited growth, without the window's other conditions": {"rev-vdW-DF2": "200 to 400 °C", "r²SCAN+rVV10": "275 to 400 °C", "optB88-vdW": "none", "RPBE": "none"}}}